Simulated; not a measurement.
{"formula": "Ti3Ge", "space_group": "I-4", "property": "vacancy", "of": {"defect": "Ge vacancy", "charge": 0}, "method": {"name": "r²SCAN supercell, relaxed in a fixed cell", "program": "dft", "known_error": "In 25 pure metals the vacancy's energy was 0.3 eV from the measured one on average and up to 1.1 eV off; no alloy or metallic compound was checked, and of magnetic compounds only two oxides, whose O vacancies were 0.3 and 0.9 eV too high."}, "notes": ["Those differ slightly, which adds to the error of any difference between the runs, and can by itself fail a check.", "The remaining notes are on the crystal's structure and ground state.", "A real form can lie above another if it is made at high pressure or temperature. DFT can also misrank two forms, as r²SCAN puts rutile above anatase, and hcp Co above bcc."], "caution": "The crystal's structure or ground state is in some doubt; see the notes after the results.", "values": {"formation_energy_with_its_atom_put_in_its_element_eV": null, "element_as": null, "change_of_net_moment_muB": null}, "structure": {"cell": {"a": 10.205, "c": 5.143}, "sites": [["Ti", "8g", 0.0281, 0.1449, 0.2312], ["Ti", "8g", 0.0833, 0.6073, 0.0357], ["Ti", "8g", 0.1843, 0.7172, 0.4933], ["Ge", "8g", 0.037, 0.2081, 0.7262]], "relaxed_in": "r²SCAN", "starting_structure": "a calculated one from the Materials Project"}, "ground_state": {"method": "r²SCAN", "program": "dft", "energy_above_hull_meV_per_atom": 16, "magnetic_order": "antiferromagnetic", "kind_of_order_is_decided_in_this_method": false}, "notes_on_the_results": {"notes": ["Its energy isn't settled. It changes the moments of atoms over 5.1 Å away by up to 0.7 μB, so the supercell has left the crystal's magnetic state. In a supercell of 48 atoms that repeats every 10.2 Å, the calculation gave 3.73 eV for the vacancy, against Ge (space group Fd-3m). The cell's net moment changed by 2.68 μB. A lone vacancy's energy in this crystal may be very different, so nothing here counts as a value. A learned potential (PET-OMat) gave DFT its first guess.", "The remaining notes are on the crystal's structure and ground state.", "Another structure of this formula, one built by analogy in space group P4_2/n, lies 10 meV per atom below the crystal.", "The magnetic order is undecided, since the lowest states are too close to rank with confidence. DFT often gives a metal weak moments that the real one lacks, so this one's may not be real."]}, "run_times": {"this_property": ["The learned potential PET-OMat, relaxations of a supercell with a vacancy (47 atoms, 1 defect position): 24 s on 16 vCPUs (AMD EPYC).", "r²SCAN relaxation in a fixed cell, with its SCF unconverged (47 atoms, 3×3×3 k-mesh, spin-polarised): 23 min on 16 vCPUs (AMD EPYC).", "r²SCAN relaxation in a fixed cell (47 atoms, 3×3×3 k-mesh, spin-polarised, 4 steps): 61 min on 32 vCPUs (AMD EPYC).", "r²SCAN single point, 3 runs (spin-polarised): from 33 s (16 atoms, 81 k-points) to 5.0 min (16 atoms, 600 k-points) on 16 vCPUs (AMD EPYC), summing to 9.6 min.", "r²SCAN single point (47 atoms, 200 k-points, spin-polarised): 11 min on 32 vCPUs (AMD EPYC).", "r²SCAN relaxation in a fixed cell (48 atoms, 3×3×3 k-mesh, spin-polarised, 4 steps): 6.2 min on 16 vCPUs (AMD EPYC).", "Together these used 49 vCPU-hours.", "Its runs, timed or not, include those on the perfect crystal, but not any shared ones behind its element's energy."]}}